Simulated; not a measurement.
{"formula": "Tl6MgI2Br6", "space_group": "Fm-3m", "property": "orbital make-up of the electronic states", "method": {"name": "r²SCAN+rVV10, with Löwdin's projections of the states", "program": "our DFT code", "known_error": "In our tests on 61 crystals, our DFT code and VASP agreed within 0.05 eV on a centre and 1 point on a share nine times in ten, but another choice of orbitals often changes a share by 10 to 60% of itself, and typically moves a centre by 0.1 eV, or by 0.3 for an early metal's d and 0.7 for a metal's p."}, "notes": ["Our DFT code projects the states on free atoms' orbitals, made orthogonal by Löwdin's method, and our own script averages over energy, so counts and shares are approximate.", "A shell's centre is the mean energy of the middle 80% of its filled states, over all its element's atoms, and its marks are the means around their 10% and 90% points. Its count includes its share of the bonds, so a formally empty shell has one too.", "Energies are from the valence-band top, and states are counted down to −17 eV. A shell may have gaps between its marks, so its centre is a mean and needn't be a level. Weight in a distant band can pull a mark far out, and the centre too.", "The shares of the highest filled and the lowest empty state are means over any states that are degenerate with them. Those within 0.3 eV can differ, since a flatter band nearby can outweigh that state.", "The rest of the states lies in shells that aren't named, such as most elements' outer s, or in no orbital, as between the atoms. Most metals' empty p shells aren't projected on, so their neighbours' counts and shares take in part of that weight.", "These states are calculated without spin–orbit coupling, which would split Br 4p, I 5p and Tl 6p.", "The remaining notes are on the crystal's structure and ground state.", "Without spin–orbit coupling, the gap in r²SCAN+rVV10 of a halide of Tl or Pb is typically about 10% too narrow.", "With spin–orbit coupling a gap in r²SCAN+rVV10 is usually too narrow, so it needn't be nearer the real one than the gap without."], "structure": {"cell": {"a": 13.315}, "sites": [["Tl", "24d", 0, 0.25, 0.25], ["Mg", "4a", 0, 0, 0], ["I", "8c", 0.25, 0.25, 0.25], ["Br", "24e", 0.2056, 0, 0]], "relaxed_in": "r²SCAN+rVV10", "starting_structure": "a calculated one, made by putting other elements into a structure from the Materials Project or the Crystallography Open Database and relaxing it with the learned potential PET-OMat"}, "values": {"filled_shells": {"Tl 6s": {"electrons_per_atom": 2.0, "centre_eV": -3.98, "lower_mark_eV": -5.1, "upper_mark_eV": -0.6}, "Tl 6p": {"electrons_per_atom": 0.8, "centre_eV": null, "lower_mark_eV": null, "upper_mark_eV": -1.3}, "I 5p": {"electrons_per_atom": 5.2, "centre_eV": -1.92, "lower_mark_eV": -4.5, "upper_mark_eV": -0.4}, "Br 4p": {"electrons_per_atom": 5.5, "centre_eV": -1.95, "lower_mark_eV": -3.5, "upper_mark_eV": -1.0}}, "shares_within_0.3_eV_of_the_valence_band_top_percent": {"I 5p": 43, "Tl 6s": 31, "Br 4p": 22, "Tl 6p": 3, "the rest": 1}, "shares_within_0.3_eV_of_the_conduction_band_bottom_percent": {"Tl 6p": 83, "Br 4p": 5, "I 5p": 1, "the rest": 11}, "shares_of_the_highest_filled_state_percent": {"I 5p": 45, "Tl 6s": 34, "Br 4p": 19, "the rest": 1}, "shares_of_the_lowest_empty_state_percent": {"Tl 6p": 85, "Br 4p": 3, "I 5p": 1, "the rest": 12}}, "ground_state": {"method": "r²SCAN+rVV10", "program": "our DFT code", "energy_above_hull_meV_per_atom": 78, "magnetic_order": "none"}, "notes_on_the_results": {"notes": ["Part of Tl 6p lies far down, among the s bands, which pull its lower mark down to −13.5 eV, and can pull its centre too, which comes out at −3.88 eV, so neither is given as a value."]}, "run_times": {"this_property": ["Our DFT code, r²SCAN+rVV10 single point with density of states (15 atoms, 4×4×4 k-mesh, 8×8×8 k-mesh for the density of states): 21 s on 16 vCPUs (Intel Xeon)."]}}